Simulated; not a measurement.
{"formula": "Mg3Pd2PtZn3", "space_group": "P-62m", "property": "orbital make-up of the electronic states", "method": {"name": "r²SCAN, with Löwdin's projections of the states", "program": "our DFT code", "known_error": "In our tests on 61 crystals, our DFT code and VASP agreed within 0.05 eV on a centre and 1 point on a share nine times in ten, but another choice of orbitals often changes a share by 10 to 60% of itself, and typically moves a centre by 0.1 eV, or by 0.3 for an early metal's d and 0.7 for a metal's p."}, "notes": ["Our DFT code projects the states on free atoms' orbitals, made orthogonal by Löwdin's method, and our own script averages over energy, so counts and shares are approximate.", "A shell's centre is the mean energy of the middle 80% of its filled states, over all its element's atoms, and its marks are the means around their 10% and 90% points. Its count includes its share of the bonds, so a formally empty shell has one too.", "In our tests against measurement (in arXiv:1505.05245 and arXiv:2007.11150), r²SCAN put the d states of Zn and Cd 1.6 to 3.2 eV too high.", "Energies are from the Fermi level, and states are counted down to −12 eV, or −17 for Zn 3d. A shell may have gaps between its marks, so its centre is a mean and needn't be a level. Weight in a distant band can pull a mark far out, and the centre too.", "Densities of states are of both spins, and are converged to about 5%, except beside narrow peaks and in dips. Those at the Fermi level are averaged over about 0.1 eV, so beside a steep edge they take in its tail.", "These states are calculated without spin–orbit coupling, which would split Pt 5d."], "caution": "Some of these results are doubtful; see the notes after them.", "structure": {"cell": {"a": 7.511, "c": 2.863}, "sites": [["Mg", "3f", 0.2963, 0, 0], ["Pd", "2c", "1/3", "2/3", 0], ["Pt", "1b", 0, 0, 0.5], ["Zn", "3g", 0.628, 0, 0.5]], "relaxed_in": "r²SCAN", "starting_structure": "a calculated one from the Alexandria database"}, "values": {"filled_shells": {"Pd 4d": {"electrons_per_atom": 9.6, "centre_eV": -3.26, "lower_mark_eV": -4.7, "upper_mark_eV": -2.0}, "Pt 5d": {"electrons_per_atom": 9.4, "centre_eV": -3.7, "lower_mark_eV": -5.2, "upper_mark_eV": -2.2}, "Zn 3d": {"electrons_per_atom": 10.0, "centre_eV": -7.52, "lower_mark_eV": -7.7, "upper_mark_eV": -7.2}}, "states_at_the_fermi_level_per_eV_per_atom": 0.35, "mean_states_per_eV_per_atom_in_ranges_from_the_fermi_level": {"−1.5 to 0 eV": 0.3, "−0.3 to 0 eV": 0.31, "0 to 0.3 eV": 0.35, "0 to 1.5 eV": 0.31}, "shares_at_the_fermi_level_percent": {"Pd 4d": 11, "Pt 5d": 4, "Zn 3d": 1, "the rest": 84}, "states_at_the_fermi_level_per_eV_per_atom_of_its_element": {"Pd 4d": 0.18, "Pt 5d": 0.12, "Zn 3d": 0.006}}, "ground_state": {"method": "r²SCAN", "program": "our DFT code", "energy_above_hull_meV_per_atom": 101, "magnetic_order": "none"}, "notes_on_the_results": {"notes": ["Within 1.5 eV of the Fermi level the density of states, per eV and atom and averaged over about 0.1 eV, is highest (0.37) at +0.70 eV. Within 1.5 eV of the Fermi level it is lowest (0.20) at the upper end of that range.", "The rest of the states lies in shells that aren't named, such as most elements' outer s, or in no orbital, as between the atoms. At the Fermi level it is so large that the named shells are a poor description. Most metals' empty p shells aren't projected on, so their neighbours' counts and shares take in part of that weight."]}, "run_times": {"this_property": ["Our DFT code, r²SCAN single point with density of states (9 atoms, 432 k-points, 2,300-point k-mesh for the density of states): 46 s on 4 vCPUs (AMD EPYC)."]}}